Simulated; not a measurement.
{"formula": "MoNi2Rh", "space_group": "Pmmn", "property": "orbital make-up of the electronic states", "method": {"name": "r²SCAN, with Löwdin's projections of the states", "program": "our DFT code", "known_error": "In our tests on 61 crystals, our DFT code and VASP agreed within 0.05 eV on a centre and 1 point on a share nine times in ten, but another choice of orbitals often changes a share by 10 to 60% of itself, and typically moves a centre by 0.1 eV, or by 0.3 for an early metal's d and 0.7 for a metal's p."}, "notes": ["Our DFT code projects the states on free atoms' orbitals, made orthogonal by Löwdin's method, and our own script averages over energy, so counts and shares are approximate.", "A shell's centre is the mean energy of the middle 80% of its filled states, over all its element's atoms, and its marks are the means around their 10% and 90% points. Its count includes its share of the bonds, so a formally empty shell has one too.", "Energies are from the Fermi level, and states are counted down to −12 eV, or −17 for Mo 4d. A shell may have gaps between its marks, so its centre is a mean and needn't be a level. Weight in a distant band can pull a mark far out, and the centre too.", "Densities of states are of both spins, and are converged to about 5%, except beside narrow peaks and in dips. Those at the Fermi level are averaged over about 0.1 eV, so beside a steep edge they take in its tail.", "The rest of the states lies in shells that aren't named, such as most elements' outer s, or in no orbital, as between the atoms. Most metals' empty p shells aren't projected on, so their neighbours' counts and shares take in part of that weight."], "caution": "The crystal's structure or ground state is in some doubt; see the notes after the results.", "values": {"filled_shells": {"Mo 4d": {"electrons_per_atom": 5.3, "centre_eV": -3.36, "lower_mark_eV": -5.7, "upper_mark_eV": -0.9}, "Ni 3d": {"electrons_per_atom": 8.8, "centre_eV": -2.19, "lower_mark_eV": -4.2, "upper_mark_eV": -0.8}, "Rh 4d": {"electrons_per_atom": 8.2, "centre_eV": -3.54, "lower_mark_eV": -5.5, "upper_mark_eV": -1.0}}, "states_at_the_fermi_level_per_eV_per_atom": 0.91, "mean_states_per_eV_per_atom_in_ranges_from_the_fermi_level": {"−1.5 to 0 eV": 1.26, "−0.3 to 0 eV": 0.84, "0 to 0.3 eV": 0.85, "0 to 1.5 eV": 1.01}, "shares_at_the_fermi_level_percent": {"Ni 3d": 42, "Mo 4d": 30, "Rh 4d": 19, "the rest": 9}, "states_at_the_fermi_level_per_eV_per_atom_of_its_element": {"Mo 4d": 1.1, "Ni 3d": 0.75, "Rh 4d": 0.69}}, "structure": {"origin_choice": 2, "cell": {"a": 4.245, "b": 5.167, "c": 4.533}, "sites": [["Mo", "2a", 0.25, 0.25, 0.1644], ["Ni", "4e", 0.25, 0.0001, 0.6542], ["Rh", "2b", 0.25, 0.75, 0.1653]], "relaxed_in": "r²SCAN", "starting_structure": "a calculated one from the Alexandria database"}, "ground_state": {"method": "r²SCAN", "program": "our DFT code", "energy_above_hull_meV_per_atom": 30, "magnetic_order": "none"}, "notes_on_the_results": {"notes": ["Within 1.5 eV of the Fermi level the density of states, per eV and atom and averaged over about 0.1 eV, is highest (2.19) at −1.35 eV. It stays above half of that from −2.88 to −1.07 eV, which reaches beyond those 1.5 eV. Within 1.5 eV of the Fermi level it is lowest (0.61) at −0.90 eV.", "The remaining notes are on the crystal's structure and ground state.", "The crystal lies 30 meV per atom above another structure of this formula, one built by analogy with a form of MoNi₂Ir, in space group Pnma."]}, "run_times": {"this_property": ["Our DFT code, r²SCAN single point with density of states (8 atoms, 504 k-points, 3,120-point k-mesh for the density of states): 41 s on 16 vCPUs (Intel Xeon)."]}}